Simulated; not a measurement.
{"formula": "YBi2O4I", "space_group": "P4/mmm", "property": "effective masses", "method": {"name": "r²SCAN without spin–orbit coupling or phonons, as the bare bands' conductivity masses, averaged over each edge's carriers at 300 K", "program": "The DFT code and BoltzTraP2 26.3.1", "known_error": "Without spin–orbit coupling, masses in compounds of Tl, Pb, Bi, Po or At can be far off, and in our tests on two lead chalcogenides were about four times the measured ones or more."}, "notes": ["A carrier's mass is the harmonic mean over directions.", "The distance to the next band is the least at one k-point, among the states within 0.1 eV of the edge.", "Spin–orbit coupling on its heavy atoms can change the masses markedly.", "Values are capped at 50 mₑ. A heavier mass is only rough, and the interpolation's noise can make it far too light.", "The remaining notes are on the crystal's structure and ground state.", "The gap in r²SCAN is typically 20 to 30% too narrow, by our tests.", "With spin–orbit coupling a gap in r²SCAN is usually too narrow, so it needn't be nearer the real one than the gap without."], "caution": "Some of these results are doubtful; see the notes after them.", "values": {"electron_mass_mₑ": 0.24, "electron_masses_by_direction_mₑ": {"in the ab plane": 0.19, "along c": 0.49}, "electron_density_of_states_mass_mₑ": 0.26, "effective_density_of_conduction_states_at_300_K_per_cm3": 3.2e+18, "conduction_bottom_at": "Γ", "distance_to_the_next_conduction_band_eV": 1.71, "hole_mass_mₑ": 0.76, "hole_masses_by_direction_mₑ": {"in the ab plane": 0.51, "along c": "over 50"}, "hole_density_of_states_mass_mₑ": 3.3, "effective_density_of_valence_states_at_300_K_per_cm3": 1.5e+20, "valence_top_at": "X", "distance_to_the_next_valence_band_eV": 0.2}, "structure": {"cell": {"a": 3.91, "c": 9.681}, "sites": [["Y", "1a", 0, 0, 0], ["Bi", "2h", 0.5, 0.5, 0.2545], ["O", "4i", 0, 0.5, 0.1418], ["I", "1b", 0, 0, 0.5]], "relaxed_in": "r²SCAN", "starting_structure": "a measured one from the Crystallography Open Database"}, "ground_state": {"method": "r²SCAN", "program": "dft", "energy_above_hull_meV_per_atom": 0, "magnetic_order": "none"}, "notes_on_the_results": {"notes": ["Holes, whose edge lies at X: 0.51 mₑ in the ab plane and over 190 along c, with a harmonic mean of 0.76. Their density-of-states mass, with all bands and valleys, is 3.32 mₑ. At the edge's own wavevector, the next band lies 0.64 eV lower. Among the states within 0.1 eV of the edge, that vertical distance falls to about 0.20 eV.", "With spin–orbit coupling the valence top is at R, so the holes' masses may differ from these."]}, "run_times": {"this_property": ["r²SCAN single point with band energies, 2 runs (8 atoms, 64 k-points): 7 s (bands at 50 k-points) and 16 s (bands at 188 k-points) on 4 vCPUs (AMD EPYC).", "r²SCAN single point with band energies, 4 runs (8 atoms, 64 k-points): from 6 s (bands at 252 k-points) to 10 s (bands at 320 k-points) on 16 vCPUs (AMD EPYC), summing to 31 s.", "BoltzTraP2, band interpolation and Boltzmann transport (8 atoms, 3 bands, 705 irreducible k-points): 29 s on 4 vCPUs (AMD EPYC).", "Together these used 12 vCPU-minutes."]}}